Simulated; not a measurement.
{"formula": "PtAgAu2Sn6", "space_group": "P2_1/c", "property": "electric field gradients and quadrupole couplings", "method": {"name": "r²SCAN", "program": "dft", "known_error": "These runs use's own PAW data, which differ from the ground state's."}, "notes": ["The gradients are for atoms at rest. Vzz is the tensor's principal value of largest size. A coupling is the size of eQVzz/h, for the isotope's tabulated quadrupole moment Q (Stone, IAEA, INDC(NDS)-0833, 2021). A site's number counts its element's sites in the structure's order.", "Spin–orbit coupling is left out, which can move the gradients at and beside Pt, Au and Sn. In our tests it moved some heavy elements' by next to nothing, and Bi's in Bi₂Se₃ by over half.", "We haven't compared a gradient at Pt with measurement, so the known error doesn't cover it.", "The remaining notes are on the crystal's structure and ground state.", "r²SCAN puts grey tin, the reference for Sn, about 0.1 eV per atom too far below white tin, the metal (against the real difference in Mehl et al., arXiv:2010.07168). So a metal's formation energy can be about 0.1 eV too high for each Sn atom, as our fit to measured intermetallics also finds, with a wide scatter. That changes its energy above the hull only where elemental Sn is a competing phase."], "caution": "Some of these results are doubtful; see the notes after them.", "structure": {"cell": {"a": 7.242, "b": 6.588, "c": 12.058, "beta": 125.02}, "sites": [["Pt", "2a", 0, 0, 0], ["Ag", "2d", 0.5, 0, 0.5], ["Au", "4e", 0.242, 0.1768, 0.7679], ["Sn", "4e", 0.072, 0.1461, 0.42], ["Sn", "4e", 0.2129, 0.6591, 0.3961], ["Sn", "4e", 0.4039, 0.5449, 0.736]], "relaxed_in": "r²SCAN", "starting_structure": "a calculated one from the Alexandria database"}, "values": {"sites": {"Pt": {"Vzz_1e21_V_per_m2": 9.54, "asymmetry": 0.1}, "Ag": {"Vzz_1e21_V_per_m2": 2.78, "asymmetry": 0.81}, "Au": {"Vzz_1e21_V_per_m2": 14.6, "asymmetry": 0.62, "Vzz_axis": "at 88° to its shortest bond (to Sn)", "isotope": "197Au", "quadrupole_coupling_size_MHz": 193, "highest_NQR_line_MHz": 102}, "Sn1": {"Vzz_1e21_V_per_m2": -15.3, "asymmetry": 0.23}, "Sn2": {"Vzz_1e21_V_per_m2": -12.9, "asymmetry": 0.75}, "Sn3": {"Vzz_1e21_V_per_m2": 18.4, "asymmetry": 0.82}}}, "ground_state": {"method": "r²SCAN", "program": "dft", "energy_above_hull_meV_per_atom": 86, "magnetic_order": "none"}, "notes_on_the_results": {"notes": ["By Löwdin's projections in the DFT code, Au's d orbitals hold 9.62 electrons, and dxy + dx²−y² − (dxz + dyz)/2 − dz² is −0.07, with z along the axis of Vzz. These counts move charge from anions to cations, so they compare only between sites with like neighbours, and to about 0.03 electron. A positive imbalance makes Vzz more positive, but uneven p orbitals, which aren't counted, often outweigh it.", "The gradient at Pt is what is left of large parts that cancel.", "The gradient at Au is less sure than the known error says. Those of linear gold(I) were 11 to 38% too small, and those of square-planar gold(III) up to 1.9 mm/s off, most of all where the measured one is near zero.", "At Pt, Ag, Sn1, Sn2 and Sn3, a coarser mesh of k-points may change the gradient by up to a quarter, or by 0.04 × 10²¹ V/m² where it is small.", "Where the asymmetry is near 1, Vzz's sign and axis say little."]}, "run_times": {"this_property": ["r²SCAN single point with electric field gradients (20 atoms, 420 k-points): 2.0 min on 16 vCPUs (Intel Xeon).", "r²SCAN single point with electric field gradients on a coarser k-mesh as a check (20 atoms, 200 k-points): 52 s on 16 vCPUs (Intel Xeon).", "r²SCAN single point (20 atoms, 200 k-points): 24 s on 16 vCPUs (AMD EPYC).", "Together these used 52 vCPU-minutes."]}}